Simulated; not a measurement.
{"formula": "ZnIn2Te2Se2", "space_group": "P1", "property": "electronic permittivity and Born charges", "method": {"name": "HSE06 perturbation theory, with the ions held, on the structure from r²SCAN+rVV10", "program": "dft", "known_error": "In our tests of HSE06 on 19 crystals without moments, the electronic permittivity was typically 2% from the measured one, and at worst 35% too low."}, "notes": ["The indices and the reflectance, at normal incidence, hold well below the gap and above the vibrations, and the polarisability is by Clausius and Mossotti's relation. A single permittivity is a mean over directions, and the single index and the reflectance follow from the mean electronic permittivity. The principal indices are listed lowest first, and the birefringence is their spread.", "Tensors have x along a and y in the plane of a and b, and a Born tensor is that of the atom at its site's listed position, with a row for each direction of the field. An element's sites are numbered in the structure's order.", "The structure's stability wasn't tested in HSE06.", "The values leave out spin–orbit coupling.", "The remaining notes are on the crystal's structure and ground state.", "The gap in r²SCAN+rVV10 is typically 20 to 30% too narrow, by our tests.", "With spin–orbit coupling a gap in r²SCAN+rVV10 is usually too narrow, so it needn't be nearer the real one than the gap without."], "caution": "Some of these results are doubtful; see the notes after them.", "structure": {"cell": {"a": 5.873, "b": 5.975, "c": 7.273, "alpha": 113.28, "beta": 113.78, "gamma": 89.95}, "sites": [["Zn", "1a", 0, 0, 0], ["In", "1a", 0.5018, 0.4708, 0.0062], ["In", "1a", 0.7307, 0.2332, 0.5034], ["Te", "1a", 0.1323, 0.6365, 0.7302], ["Te", "1a", 0.9264, 0.8531, 0.2739], ["Se", "1a", 0.344, 0.367, 0.2568], ["Se", "1a", 0.6118, 0.0805, 0.7504]], "relaxed_in": "r²SCAN+rVV10", "starting_structure": "a calculated one from the Open Quantum Materials Database"}, "values": {"electronic_permittivity": 7.48, "refractive_index": 2.73, "principal_refractive_indices": [2.702, 2.711, 2.79], "birefringence": 0.088, "reflectance_below_the_gap": 0.216, "electronic_polarisability_Å3_per_formula_unit": 34.4, "electronic_permittivity_tensor": [[7.33, 0.03, 0], [0.03, 7.56, -0.23], [0, -0.23, 7.55]], "born_charges_e": [{"site": "Zn", "mean": 2.1, "tensor": [[2.12, 0.43, 0.03], [-0.44, 2.2, -0.02], [-0.09, -0.01, 1.98]]}, {"site": "In1", "mean": 2.8, "tensor": [[2.82, -0.58, 0.02], [0.59, 2.87, -0.01], [0.12, 0.04, 2.7]]}, {"site": "In2", "mean": 2.81, "tensor": [[2.62, 0.22, -0.01], [-0.23, 2.59, -0.01], [0.03, 0.05, 3.23]]}, {"site": "Te1", "mean": -1.63, "tensor": [[-1.69, 0.46, -0.31], [0.47, -1.54, -0.53], [-0.38, -0.49, -1.67]]}, {"site": "Te2", "mean": -1.69, "tensor": [[-1.55, -0.5, 0.27], [-0.43, -1.76, -0.35], [0.31, -0.33, -1.76]]}, {"site": "Se1", "mean": -2.18, "tensor": [[-2.09, -0.42, -0.57], [-0.46, -2.24, 0.55], [-0.35, 0.46, -2.23]]}, {"site": "Se2", "mean": -2.2, "tensor": [[-2.22, 0.4, 0.57], [0.49, -2.11, 0.37], [0.37, 0.28, -2.26]]}]}, "ground_state": {"method": "r²SCAN+rVV10", "program": "dft", "energy_above_hull_meV_per_atom": 10, "magnetic_order": "none"}, "notes_on_the_results": {"notes": ["Those differ slightly, which adds to the error of any difference between the runs, and can by itself fail a check.", "The field's first k-mesh was too coarse, so HSE06's response is from a finer one.", "Where the gap without exact exchange is narrow or closed, as it is here, HSE06's electronic permittivity can be far off."]}, "run_times": {"this_property": ["HSE06 single point (7 atoms, 45 k-points): 22 s on 16 vCPUs (AMD EPYC).", "HSE06 DFPT permittivity and Born charges with their ground state (7 atoms, 45 k-points): 13 min on 16 vCPUs (AMD EPYC).", "r²SCAN DFPT permittivity and Born charges with their ground state (7 atoms, 45 k-points): 67 s on 16 vCPUs (AMD EPYC).", "r²SCAN DFPT permittivity and Born charges with their ground state (7 atoms, 150 k-points, 567-point k-mesh for the density and further k-points of its own for the field's response): 3.6 min on 16 vCPUs (AMD EPYC).", "HSE06 DFPT permittivity and Born charges with their ground state (7 atoms, 180 k-points, further k-points of its own for the field's response): 13 min on 32 vCPUs (AMD EPYC).", "Together these used 12 vCPU-hours."]}}